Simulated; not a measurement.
{"formula": "Bi25FeO39", "space_group": "P1", "property": "band gap", "method": {"name": "HSE06, without phonons or spin–orbit coupling, but for the values that name the coupling", "program": "dft", "known_error": "In our tests on 44 magnetic insulators of 3d metals, HSE06 missed the measured gap, mostly an edge of absorption, by 0.7 eV on average, and was usually too wide."}, "notes": ["Whether the gap is direct is left open, since the calculated cell is nearly 2 copies of a smaller one, whose bands it folds together.", "Excitations within a partly filled d shell can absorb light far below this gap.", "That is with the moments along c, and is only an estimate, since a magnet's band edges may be other states in the two methods.", "The remaining notes are on the crystal's structure and ground state.", "r²SCAN+U can choose the wrong magnetic order, or give one to a crystal that really has none."], "caution": "The crystal's structure or ground state is in some doubt; see the notes after the results.", "structure": {"cell": {"a": 8.887, "b": 8.921, "c": 14.414, "alpha": 90.49, "beta": 90.36, "gamma": 109.79}, "sites": [["Bi", "1a", 0, 0, 0], ["Bi", "1a", -0.01, 0.3261, 0.5183], ["Bi", "1a", 0.0308, 0.6729, 0.6738], ["Bi", "1a", 0.0937, 0.623, 0.9246], ["Bi", "1a", 0.1634, 0.8282, 0.1888], ["Bi", "1a", 0.2047, 0.1939, 0.3291], ["Bi", "1a", 0.2453, 0.0738, 0.5764], ["Bi", "1a", 0.2569, 0.7327, 0.4355], ["Bi", "1a", 0.2846, 0.4204, 0.7581], ["Bi", "1a", 0.3454, 0.046, 0.8391], ["Bi", "1a", 0.3504, 0.3796, 0.0089], ["Bi", "1a", 0.4433, 0.5926, 0.2379], ["Bi", "1a", 0.49, 0.828, 0.6708], ["Bi", "1a", 0.4946, 0.4812, 0.5019], ["Bi", "1a", 0.5026, 0.8368, 0.0179], ["Bi", "1a", 0.541, 0.185, 0.1676], ["Bi", "1a", 0.5926, 0.12, 0.4165], ["Bi", "1a", 0.6538, 0.3269, 0.6891], ["Bi", "1a", 0.7099, 0.6761, 0.851], ["Bi", "1a", 0.7538, 0.2558, 0.9381], ["Bi", "1a", 0.798, 0.929, 0.2475], ["Bi", "1a", 0.8203, 0.866, 0.51], ["Bi", "1a", 0.843, 0.5467, 0.3376], ["Bi", "1a", 0.9153, 0.0823, 0.7454], ["Bi", "1a", 0.9971, 0.359, 0.1577], ["Fe", "1a", 0.7666, 0.6034, 0.0903], ["O", "1a", 0.0087, 0.1048, 0.2117], ["O", "1a", 0.0164, 0.6071, 0.4571], ["O", "1a", 0.0899, 0.316, 0.033], ["O", "1a", 0.1557, 1.0016, 0.7071], ["O", "1a", 0.1839, 0.6657, 0.7817], ["O", "1a", 0.1971, 0.1483, 0.9043], ["O", "1a", 0.2109, 0.6628, 0.2732], ["O", "1a", 0.2584, 0.7218, 0.5933], ["O", "1a", 0.2652, 0.8315, 0.9737], ["O", "1a", 0.2743, 0.3145, 0.593], ["O", "1a", 0.293, 0.3559, 0.2216], ["O", "1a", 0.3096, 0.0343, 0.2795], ["O", "1a", 0.3198, 0.5276, 0.4203], ["O", "1a", 0.3323, 0.5265, 0.9018], ["O", "1a", 0.3862, 0.6044, 0.0928], ["O", "1a", 0.4486, 0.2848, 0.4048], ["O", "1a", 0.4567, 0.2937, 0.7885], ["O", "1a", 0.4763, 0.9263, 0.1482], ["O", "1a", 0.4805, 0.0977, 0.6043], ["O", "1a", 0.4895, 0.5904, 0.7091], ["O", "1a", 0.5197, 0.1104, 0.9624], ["O", "1a", 0.5748, 0.8015, 0.5374], ["O", "1a", 0.651, 0.5063, 0.1972], ["O", "1a", 0.663, 0.502, 0.9809], ["O", "1a", 0.69, 0.6428, 0.4049], ["O", "1a", 0.6877, 0.1816, 0.2803], ["O", "1a", 0.702, 0.1604, 0.7724], ["O", "1a", 0.7574, 0.3284, 0.4715], ["O", "1a", 0.7688, 0.2242, 0.0928], ["O", "1a", 0.7829, 0.8214, 0.0948], ["O", "1a", 0.7698, 0.8494, 0.7226], ["O", "1a", 0.8127, 0.529, 0.7836], ["O", "1a", 0.825, 0.0414, 0.9188], ["O", "1a", 0.8197, 0.0204, 0.4035], ["O", "1a", 0.8832, 0.098, 0.5926], ["O", "1a", 0.9568, 0.7928, 0.9043], ["O", "1a", 0.9577, 0.7945, 0.2856], ["O", "1a", 0.9657, 0.419, 0.6476], ["O", "1a", 0.9758, 0.5903, 0.099]], "relaxed_in": "r²SCAN+U (U = 2.5 eV on Fe)", "starting_structure": "a calculated one from the Materials Project"}, "values": {"band_gap_eV": 3.33, "gap_type": null, "least_direct_gap_eV": null, "band_gap_with_spin_orbit_eV": 3.11, "sizes_of_the_largest_moments_within_atomic_spheres_μB": {"Fe": 3.79, "O": 0.17}}, "ground_state": {"method": "r²SCAN+U", "program": "dft", "energy_above_hull_meV_per_atom": 5, "band_gap_eV": 2.69, "band_gap_with_spin_orbit_eV": 2.47, "magnetic_order": "ferromagnetic", "kind_of_order_is_decided_in_this_method": false}, "notes_on_the_results": {"notes": ["The gap with spin–orbit coupling is HSE06's, less the 0.22 eV that the coupling takes from the gap in r²SCAN+U on this structure.", "The remaining notes are on the crystal's structure and ground state.", "The magnetic order is undecided, since the lowest states are too close to rank with confidence. The spins lie 8.9 Å or more apart and hardly couple, so they would be paramagnetic at all but the lowest temperatures.", "The ground state's band edges weren't searched for again with spin–orbit coupling, so its gap with that may be too wide."]}, "run_times": {"this_property": ["HSE06 single point with band energies (65 atoms, 4 k-points, bands at 1 k-point, spin-polarised): 3.7 min on 32 vCPUs (Intel Xeon)."]}}